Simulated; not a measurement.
{"formula": "CsLiZrBr6", "space_group": "P-31c", "property": "relaxed structure and formation energy", "method": {"name": "r²SCAN+rVV10", "program": "dft"}, "notes": ["A learned potential took the relaxation's first steps, and DFT finished it. No distortion of lower symmetry was looked for, except any that an order of spins or orbitals brings, so the crystal may be unstable against one.", "The hull is built from a list of measured and predicted phases of these elements, in the same method. Most of those were relaxed by a learned potential and then loosely by DFT, which in a few left the potential's cell as it was.", "In our tests the cohesive energies of 22 transition metals missed by 0.4 eV per atom on average, and a compound carries its elements' errors in proportion.", "Our list of phases has no other structure of this formula, so none was compared.", "The gap of a halide in r²SCAN+rVV10 is typically 25 to 35% too narrow, by our tests."], "values": {"formation_energy_eV_per_atom": -1.735, "energy_above_hull_meV_per_atom": 65, "cohesive_energy_eV_per_atom": 3.65, "band_gap_eV": 3.33, "gap_is_direct": true, "least_direct_gap_eV": 3.33, "density_g_per_cm3": 3.55, "volume_Å3_per_atom": 36.9, "magnetic_order": "none", "dimensions_of_bonding": 3, "is_polar": false, "nearest_neighbours_Å": {"Zr–Br": 2.63, "Li–Br": 2.71, "Cs–Br": 3.56}, "neighbours": {"Cs": "6 Br at 3.56 Å", "Li": "6 Br at 2.71 Å [LiBr₆ octahedron, angles 83 to 95°]", "Zr": "6 Br at 2.63 Å [ZrBr₆ octahedron, angles 85 to 95°]", "Br": "1 Zr at 2.63 Å, 1 Li at 2.71 Å and 1 Cs at 3.56 Å"}, "shortest_distances_of_other_pairs_Å": {"Li–Zr": 3.97}, "lowest_mixture_of_other_formulas": [{"formula": "Cs2ZrBr6", "space_group": "Fm-3m", "share_of_atoms": 0.5, "formation_energy_eV_per_atom": -1.925, "structure_is_by_analogy": true}, {"formula": "Li2ZrBr6", "space_group": "P-31c", "share_of_atoms": 0.5, "formation_energy_eV_per_atom": -1.675, "structure_is_by_analogy": true}], "energy_above_that_mixture_meV_per_atom": 65}, "structure": {"cell": {"a": 6.876, "c": 16.222}, "sites": [["Cs", "2b", 0, 0, 0], ["Li", "2c", "1/3", "2/3", 0.25], ["Zr", "2d", "2/3", "1/3", 0.25], ["Br", "12i", 0.0084, 0.3687, 0.656]], "relaxed_in": "r²SCAN+rVV10", "before_relaxation": {"source": "a calculated one from the Alexandria database", "space_group": "P-31c", "cell": {"a": 7.122, "c": 16.165}, "sites": [["Cs", "2b", 0, 0, 0], ["Li", "2c", "1/3", "2/3", 0.25], ["Zr", "2d", "2/3", "1/3", 0.25], ["Br", "12i", 0.0123, 0.3841, 0.6543]]}}, "notes_on_the_results": {"notes": ["Through its 6 Br, Li shares edges with 3 Zr. Through its 6 Br, Zr shares edges with 3 Li. That count leaves out Cs.", "The formation energy is relative to bcc Cs, bcc Li, ω-Zr (lower in r²SCAN+rVV10 than its usual form) and solid Br₂.", "No moments survive from a start with parallel spins.", "The band gap is direct, at M. The conduction bands are as low at Γ, to within 0.01 eV."], "on_the_method": {"known_error": "On compounds with a large volume per atom in our tests, it missed measured formation enthalpies by 0.06 eV per atom and volumes by 1.7% on average. Its competing phases and elements may have used any of our builds. Put on one zero, their energies agreed within 0.13 meV per atom in nine of ten, but about one magnetic run in fifty ended in another state."}}, "run_times": {"relaxation_and_ground_state": ["The learned potential PET-MAD, first guess at the structure, which DFT may not use (18 atoms): 10 s on 4 vCPUs (AMD EPYC).", "r²SCAN+rVV10 single point (18 atoms, 32 k-points, spin-polarised): 20 s on 16 vCPUs (Intel Xeon).", "r²SCAN+rVV10 relaxation, 2 runs (18 atoms): 10 s (75 k-points, 2 steps) and 18 s (32 k-points, 6 steps) on 16 vCPUs (Intel Xeon).", "r²SCAN+rVV10 single point with band energies, 2 runs (18 atoms, 32 k-points): 9 s (bands at 9 k-points) and 15 s (bands at 28 k-points) on 16 vCPUs (Intel Xeon).", "Together these used 20 vCPU-minutes."]}}